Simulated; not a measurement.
{"formula": "BiS2", "space_group": "P2_1", "property": "surface energy and band edges", "of": {"face": "(0 1 0)", "terminations": ["Bi, with S at 0.11 Å beneath it as cut", "Bi, with S at 0.09 Å beneath it as cut"]}, "method": {"name": "r²SCAN+rVV10 on a slab", "program": "dft"}, "notes": ["The cut breaks only long contacts, 14.1 Bi–S (3.22 to 3.40 Å) per nm², for the two new faces together.", "The slab's two sides differ, so its energy and stress are their means, and any pair of numbers is in the order of the terminations.", "The slab is bare and stoichiometric. A learned potential (PET-OMat) chose its cut.", "The values leave out spin–orbit coupling.", "The remaining notes are on the crystal's structure and ground state.", "Without spin–orbit coupling, the gap in r²SCAN+rVV10 of a compound of Pb, Bi or Po can be far wider than the real one, as it is in PbTe and Bi₂Te₃.", "With spin–orbit coupling a gap in r²SCAN+rVV10 is usually too narrow, so it needn't be nearer the real one than the gap without."], "caution": "Some of these results are doubtful; see the notes after them.", "values": {"mean_surface_energy_J_per_m2": null, "ionisation_energy_eV": null, "electron_affinity_eV": null}, "structure": {"cell": {"a": 4.028, "b": 10.156, "c": 7.313, "beta": 106.03}, "sites": [["Bi", "2a", 0.0583, 0, 0.1192], ["Bi", "2a", 0.2796, 0.7647, 0.5584], ["S", "2a", 0.0838, 0.2538, 0.1693], ["S", "2a", 0.2958, 0.509, 0.591], ["S", "2a", 0.37, 0.2277, 0.7403], ["S", "2a", 0.4186, 0.0368, 0.8396]], "relaxed_in": "r²SCAN+rVV10", "starting_structure": "a guess, made by putting other elements into another crystal's structure, and relaxing or resizing it with learned potentials", "slab": {"atoms": 36, "thickness_A": 30.5, "surface_cell": {"a": 4.03, "b": 7.31, "gamma": 106.0}}}, "ground_state": {"method": "r²SCAN+rVV10", "program": "dft", "energy_above_hull_meV_per_atom": 22, "magnetic_order": "none"}, "notes_on_the_results": {"notes": ["As cut, the slab has an electric field inside, from a polar cut or from charge that passes between its sides, and it wasn't relaxed. Another termination of this face needn't have one. Such a field tilts a slab's levels, and makes its energy depend on its thickness. So its figures are unreliable, and none is given as a value.", "The remaining notes are on the crystal's structure and ground state.", "The crystal's structure is within 0.1 Å of space group Cmc2_1.", "Another structure of this formula, one from the Materials Project in space group C2/m, lies 11 meV per atom below the crystal."], "on_the_method": {"known_error": "None applies, since it gives no value."}}, "run_times": {"this_property": ["The learned potential PET-OMat, first guess at the structure, which DFT may not use (12 atoms): 9 s on 4 vCPUs (AMD EPYC).", "The learned potential PET-OMat, screening and relaxations of candidate slabs, 4 runs (at most 128 atoms): from 51 s (1 face) to 7.6 min (14 faces) on 16 vCPUs, summing to 11 min.", "r²SCAN+rVV10 single point, 16 runs: from 9 s (12 atoms, 132 k-points) to 46 s (72 atoms, 12 k-points, cell with vacuum) on 16 vCPUs (AMD EPYC), summing to 5.6 min.", "r²SCAN+rVV10 single point, 5 runs: from 9 s (12 atoms, 45 k-points) to 27 s (24 atoms, 8 k-points, cell with vacuum) on 4 vCPUs, summing to 86 s.", "r²SCAN+rVV10 relaxation in a fixed cell, 10 runs (cell with vacuum): from 20 s (24 atoms, 8 k-points, 8 steps) to 81 s (48 atoms, 4 k-points, 8 steps) on 16 vCPUs (AMD EPYC), summing to 7.7 min.", "r²SCAN+rVV10 single point with band energies, 5 runs (cell with vacuum): from 33 s (36 atoms, 21 k-points, bands at 21 k-points) to 90 s (72 atoms, 12 k-points, bands at 12 k-points) on 16 vCPUs (AMD EPYC), summing to 5.3 min.", "r²SCAN+rVV10 single point with band energies, 2 runs (12 atoms, bands at 1 k-point): 8 s (24 k-points) and 10 s (56 k-points) on 4 vCPUs (AMD EPYC).", "HSE06 single point with band energies (12 atoms, 56 k-points, bands at 4 k-points): 42 s on 16 vCPUs (AMD EPYC).", "HSE06 single point, 5 runs (cell with vacuum): from 47 s (36 atoms, 4 k-points) to 87 s (48 atoms, 4 k-points) on 16 vCPUs (AMD EPYC), summing to 5.4 min.", "Together these used 9.6 vCPU-hours.", "These runs were for 6 cuts of its faces together."]}}